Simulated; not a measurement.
{"material": "amorphous Sb₄₃Ge₂₄Se₂₆Te₇", "nominal_atomic_percent": {"Ge": 24.0, "Sb": 43.0, "Se": 26.0, "Te": 7.0}, "how_its_cells_were_made": "A learned potential (a NEP) cooled 6 melts of about 100 atoms (starting temperature 1200 K) at 0.7 K/ps, under 0.3 GPa, and another, PET-MAD, annealed them. VASP, in r²SCAN+rVV10 without spin, then relaxed each glass's atoms and volume at 0 K. The melts were cooled under a load, which was chosen to bring six trial glasses near their measured densities. So fast a quench leaves more disorder than a real glass has, and the composition may really crystallise or unmix.", "cell": "Number 4 of 6. One cell's values scatter about the glass's.", "atoms_in_the_cell": {"Ge": 24, "Sb": 44, "Se": 26, "Te": 7}, "structure": {"method": "A learned potential's quench, last relaxed in r²SCAN+rVV10 by our DFT code.", "cubic_cell_side_angstrom": 14.52, "positions_angstrom": {"Ge": [[8.83, 13.9, 2.48], [3.64, 9.55, 6.34], [13.21, 7.36, 3.03], [10.86, 8.24, 3.41], [1.21, 8.3, 6.89], [7.81, 0.96, 0.91], [12.84, 11.54, 8.89], [13.42, 13.21, 10.81], [14.13, 5.96, 9.19], [12.35, 8.75, 11.45], [4.89, 0.89, 11.03], [2.37, 11.86, 12.87], [11.31, 2.21, 1.36], [14.13, 2.58, 4.29], [5.37, 12.1, 0.33], [10.72, 6.63, 8.58], [8.04, 3.88, 7.5], [14.36, 13.16, 3.8], [11.85, 1.84, 11.91], [12.97, 11.61, 2.36], [1.44, 10.11, 3.8], [8.34, 1.43, 11.49], [2.25, 6.28, 10.71], [14.11, 13.52, 6.3]], "Sb": [[3.28, 3.9, 13.34], [1.47, 4.43, 4.77], [5.7, 4.13, 0.37], [1.52, 8.8, 11.21], [10.92, 10.87, 3.85], [5.34, 1.6, 1.76], [12.51, 13.04, 0.15], [8.9, 11.28, 1.86], [4.67, 11.8, 10.92], [1.67, 4.38, 1.9], [3.75, 12.34, 6.06], [12.38, 4.85, 7.44], [14.08, 8.66, 9.06], [10.09, 2.29, 8.24], [7.75, 8.64, 10.78], [14.1, 6.49, 5.52], [2.1, 2.17, 7.5], [3.72, 7.76, 13.82], [7.73, 0.16, 4.78], [5.32, 3.97, 7.75], [5.39, 2.72, 5.12], [1.42, 12.17, 7.82], [11.02, 8.89, 7.19], [6.84, 10.81, 12.51], [2.41, 14.39, 9.27], [5.53, 7.71, 9.21], [4.02, 6.08, 1.7], [10.25, 11.51, 13.65], [12.1, 3.97, 3.21], [13.85, 1.6, 6.76], [0.61, 0.75, 11.35], [8.88, 10.22, 8.56], [6.62, 10.76, 3.76], [0.06, 5.13, 11.75], [4.61, 5.87, 11.78], [8.79, 14.45, 9.3], [7.67, 6.57, 12.97], [6.36, 8.65, 14.46], [10.15, 6.81, 14.42], [5.95, 12.11, 7.96], [4.63, 0.1, 13.84], [13.59, 5.45, 1.2], [10.14, 1.58, 5.46], [8.05, 12.1, 5.87]], "Se": [[11.17, 6.62, 10.91], [8.99, 7.48, 2.09], [6.47, 2.8, 11.32], [13.31, 2.31, 10.09], [14.41, 10.08, 5.58], [3.31, 8.72, 3.99], [9.92, 3.19, 11.74], [2.1, 14.15, 13.81], [11.39, 9.13, 13.94], [10.82, 10.86, 10.25], [9.08, 2.98, 0.97], [3.74, 9.69, 9.57], [14.3, 7.43, 12.92], [11.89, 12.93, 7.06], [8.38, 6.02, 8.56], [3.09, 2.6, 11.05], [5.51, 12.86, 2.74], [2.04, 12.35, 3.41], [1.96, 5.67, 8.41], [12.9, 2.21, 14.04], [3.13, 1.28, 5.3], [11.18, 0.01, 2.39], [8.08, 14.36, 13.31], [9.75, 7.52, 5.4], [11.25, 14.07, 11.61], [3.24, 10.87, 0.39]], "Te": [[8.68, 3.99, 4.95], [14.05, 11.4, 12.76], [6.29, 8.89, 6.73], [6.21, 0.46, 8.26], [14.43, 9.42, 1.73], [4.95, 5.51, 5.42], [0.35, 0.86, 2.47]]}}, "density": {"method": "The volume that VASP's r²SCAN+rVV10 gave after the learned potential's quench.", "known_error": "It was about 4% under the measured density in 32 chalcogenide glasses and films.", "g_per_cm3": 5.45}, "thermal_conductivity": {"method": "Calculated by the harmonic theory of Allen and Feldman, in r²SCAN+rVV10 without spin, by our plane-wave PAW DFT code. That relaxed the cell's atoms again at its volume, to 0.003 eV/Å, and found its force constants by perturbation theory, at 300 eV and Γ. They were interpolated to 4×4×4 wavevectors. The long-ranged forces of the Born charges are left out in this cell, where the filled and empty levels at that k-point, which may be a defect's, lie within 0.5 eV, and the levels there are smeared by 0.05 eV. A mode's diffusivity sums its couplings to the others by the heat flux, and we gave that sum's delta function a Gaussian's standard deviation of 0.35 meV, which is four spacings of the lower half of the modes. The modes have Bose–Einstein statistics, and the structure is frozen at every temperature. Anharmonicity, the long free paths of sound waves, any electrons' heat and a film's interfaces are left out.", "known_error": "It usually reads low, and it failed its check on changes. For about 35 chalcogenide glasses and films at room temperature, it gave a median of about 0.75 of the measured value, and 0.6 to 1.15 for eight in ten. Most bulk selenides read about 0.7, as did Ge₂Sb₂Te₅, the best-measured film, while one laboratory's films and two Te-rich glasses mostly read high. It followed the changes among bulk Ge–Ga–Se glasses, but among like tellurides it did worse than assuming none. Other temperatures are unchecked, and many such glasses soften or crystallise below 600 K.", "at_300_k_w_per_m_k": 0.149, "along_x_y_and_z_at_300_k_w_per_m_k": [0.155, 0.132, 0.159], "by_temperature_w_per_m_k": {"100 K": 0.139, "150 K": 0.145, "200 K": 0.147, "250 K": 0.148, "300 K": 0.149, "400 K": 0.149, "500 K": 0.15, "600 K": 0.15}}, "run_times": ["r²SCAN+rVV10 relaxation, perturbation theory and Allen–Feldman sums in our DFT code (101 atoms): 971 s on 16 vCPUs (AMD EPYC)."]}